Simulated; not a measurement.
{"material": "amorphous Zr₅₈Al₄₂ oxide", "nominal_atomic_percent": {"Al": 15.05, "O": 64.16, "Zr": 20.79}, "how_its_cells_were_made": "The learned potential PET-MAD-S 1.6 cooled 6 melts of about 101 atoms (starting temperature 3300 to 4100 K) at 73 to 91 K/ps, with its pressure corrected to DFT's, to 45% of their starting temperature, and then to 300 K in a few ps. VASP, in r²SCAN+rVV10 without spin, then relaxed each glass's atoms and volume at 0 K. Springs kept the hot anions from pairing. So fast a quench leaves more disorder than a real glass has, and the composition may really crystallise or unmix.", "cell": "Number 5 of 6. One cell's values scatter about the glass's.", "atoms_in_the_cell": {"Al": 16, "O": 66, "Zr": 21}, "structure": {"method": "A learned potential's quench, last relaxed in r²SCAN+rVV10 by our DFT code.", "cubic_cell_side_angstrom": 10.898, "positions_angstrom": {"Al": [[9.53, 1.78, 7.03], [6.88, 4.7, 1.71], [5.49, 1.2, 5.03], [3.66, 1.26, 7.83], [9.36, 10.18, 2.24], [7.08, 7.01, 3.89], [1.81, 3.18, 0.88], [4.29, 7.21, 9.74], [6.2, 9.25, 6.36], [5.03, 0.15, 10.72], [10.38, 8.68, 10.84], [3.71, 9.6, 8.31], [0.73, 0.45, 0.42], [4.7, 3.18, 0.64], [5.89, 3.06, 6.88], [8.24, 6.7, 6.38]], "O": [[5.15, 4.52, 1.8], [1.51, 2.33, 3.59], [5.19, 1.06, 3.22], [0.97, 8.65, 6.48], [4.76, 8.84, 9.5], [5.24, 1.43, 7.05], [3.03, 4.72, 4.21], [1.65, 8.33, 3.65], [6.53, 2.65, 5.28], [9.64, 8.25, 1.92], [8.7, 7.34, 4.66], [9.78, 6.74, 7.35], [10.1, 4.59, 0.78], [2.76, 6.49, 10.05], [1.74, 10.88, 4.59], [2.78, 10.76, 7.15], [8.66, 2.03, 10.7], [2.22, 8.74, 8.67], [5.92, 6.88, 10.34], [10.87, 0.71, 6.6], [8.58, 7.95, 10.56], [7.61, 3.3, 2.44], [7.74, 6.06, 2.46], [4.04, 0.31, 9.25], [5.97, 5.6, 4.42], [6.74, 3.31, 8.39], [6.16, 10.44, 5.08], [10.8, 6.81, 10.33], [4.42, 6.17, 8.27], [5.74, 7.86, 3.06], [4.54, 10.04, 1.18], [8.57, 4.96, 5.76], [3.72, 9.84, 3.63], [7.2, 9.07, 7.77], [8.34, 0.94, 7.92], [1.39, 5.56, 7.74], [3.29, 2.34, 1.28], [6.98, 6.1, 7.62], [9.98, 3.7, 3.39], [0.91, 3.66, 5.63], [7.53, 4.91, 0.07], [3.25, 6.98, 1.77], [0.09, 6.3, 2.38], [1.77, 4.18, 10.33], [2.84, 2.81, 7.77], [5.63, 1.84, 0.03], [1.19, 0.51, 9.64], [1.9, 10.87, 1.7], [9.95, 3.32, 7.71], [3.74, 1.73, 5.06], [10.2, 10.34, 0.62], [9.7, 1.09, 2.64], [10.18, 9.89, 3.86], [3.74, 7.12, 5.01], [1.93, 4.59, 1.9], [9.19, 2.01, 5.29], [6.62, 7.65, 5.68], [0.25, 6.06, 4.93], [4.62, 4.17, 10.03], [1.23, 8.4, 0.71], [10.55, 9.1, 9.04], [4.48, 8.88, 6.8], [0.47, 2.13, 0.84], [7.61, 10.12, 2.26], [6.68, 10.57, 10.18], [4.64, 4.3, 6.55]], "Zr": [[10.55, 4.86, 6.71], [0.65, 7.46, 8.28], [0.82, 4.62, 3.64], [2.92, 4.64, 8.85], [5.82, 9.95, 2.9], [8.2, 3.52, 4.42], [9.18, 6.35, 0.95], [10.85, 0.91, 4.38], [6.95, 8.66, 9.63], [5.08, 6.41, 6.31], [2.68, 8.97, 1.96], [9.47, 2.78, 1.42], [3.06, 1.02, 3.14], [0.83, 10.44, 8.02], [2.87, 3.36, 5.66], [2.6, 9.14, 5.31], [1.46, 6.18, 0.68], [7.34, 1.54, 9.46], [10.54, 7.79, 3.81], [4.27, 6.02, 3.24], [6.39, 5.14, 9.32]]}}, "density": {"method": "The volume that VASP's r²SCAN+rVV10 gave after the learned potential's quench.", "known_error": "It was 4% from the measured density (root mean square) in 45 oxide glasses and dense films.", "g_per_cm3": 4.37}, "thermal_conductivity": {"method": "Calculated by the harmonic theory of Allen and Feldman, in r²SCAN+rVV10 without spin, by our plane-wave PAW DFT code. That relaxed the cell's atoms again at its volume, to 0.003 eV/Å, and found its force constants by perturbation theory, at 500 eV and Γ. They were interpolated to 4×4×4 wavevectors, with the long-ranged forces of the Born charges. A mode's diffusivity sums its couplings to the others by the heat flux, and we gave that sum's delta function a Gaussian's standard deviation of 1.2 meV, which is four spacings of the lower half of the modes. The modes have Bose–Einstein statistics, and the structure is frozen at every temperature. Anharmonicity, the long free paths of sound waves, any electrons' heat and a film's interfaces are left out.", "known_error": "It usually reads low, and it failed its check on films. For about 55 bulk oxide glasses at room temperature, it gave a median 0.8 of the measured value, and 0.65 to 1.1 for eight in ten. About a quarter of those were measured as diffusivities, which we multiplied by our own heat capacities. For 19 oxide and nitride films the median was 0.8 too, but that range was 0.5 to 1.6, and it predicted the changes between one laboratory's films no better than assuming none. In–Zn and In–Ga–Zn oxides read 0.45 to 0.75, and no oxide of Hf or Zr could be checked. Other temperatures are nearly unchecked, and the cold values can be much lower still, as Si₃N₄'s was at 100 K.", "at_300_k_w_per_m_k": 0.956, "along_x_y_and_z_at_300_k_w_per_m_k": [0.906, 1.01, 0.954], "by_temperature_w_per_m_k": {"100 K": 0.431, "150 K": 0.626, "200 K": 0.771, "250 K": 0.878, "300 K": 0.956, "400 K": 1.06, "500 K": 1.11, "600 K": 1.15}}, "dielectric_response": {"method": "Perturbation theory in r²SCAN+rVV10 by our DFT code, on a shifted 2×2×2 mesh, with the ions' part from the harmonic modes at Γ. One soft mode can dominate that part in a cell.", "known_error": "These weren't themselves checked against measurements. In 356 oxide cells both constants were a median 2% above those of a method in VASP, whose static constant erred by about 25% against measured oxides. That one was 1.6 to 1.8 times too high for five of nine films with much La or Zr, and only 0.4 to 0.6 of the four highest measured constants, those of Nb₂O₅, SrTa₂O₆, LaLuO₃ and a bismuth borate.", "electronic_dielectric_constant": 3.76, "static_dielectric_constant": 16.3, "mean_born_charges_e": {"Al": 2.96, "O": -2.26, "Zr": 4.85}}, "run_times": ["r²SCAN+rVV10 relaxation, perturbation theory with a field and Allen–Feldman sums in our DFT code (103 atoms): 487 s on 16 vCPUs (AMD EPYC)."]}